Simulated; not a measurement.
{"fragment": "SiHSiH", "formula": "Si2H2", "face": "Mo(321)", "about": "Part of a network of reactions for the thermal atomic layer deposition of Mo on itself. The slab was cut from the crystal at rev-vdW-DF2's lattice (a = 3.149 Å), and is 8.2 Å thick, with its lowest 45% of atoms held. It has narrow (110) terraces, between close-packed steps. In rev-vdW-DF2's tests of this slab with Cl, CO and an adatom, a finer k-mesh than the energies' moved an energy of adsorption by up to 0.02 eV (0.9%), a wider cell (where the site was the same) by 0.010 eV (0.5%), and more held layers by 0.007 eV (0.4%), where the percentages are of those energies' mean size.", "method": "Plane-wave PAW DFT. rev-vdW-DF2 made the structures and vibrations, from starts that learned potentials proposed, and r²SCAN+rVV10, optB88-vdW and RPBE are single points on those structures. optB88-vdW is close kin to rev-vdW-DF2, so their agreement shows little, and RPBE has no dispersion, so it binds large fragments too weakly. A star marks what is adsorbed. Each fragment is alone in its cell on a clean face, where a film that grows is crowded and rough. Energies are electronic, with no zero-point energy unless they say so. The slab is Mo66, with its lowest 30 atoms held, in a cell of 1.11 nm² by 22.5 Å, with a dipole correction. Its k-mesh is 2×2 shifted for structures and 3×3 for energies, which are extrapolated from a Gaussian smearing of 0.2 eV. Each energy had a search for lower electronic states. rev-vdW-DF2's also tested for a magnet, and the other methods have spin only where it found one. Free molecules and solids were relaxed in rev-vdW-DF2 too, in cells and meshes of their own, and each method has one cutoff for them and the slab. Atoms count as bonded within 1.22 times the sum of their covalent radii plus 0.1 Å, and hollows of different stacking aren't told apart. Wavenumbers are with the slab held still, so by the reduced mass the stretch of a bond to one of its atoms is too low, by up to about half where that atom is much the lighter.", "search": "The learned potential PET-MAD relaxed 40 starts, which were made by docking it at random sites. It then tried 16 changes to the lowest. Another learned potential relaxed 96 more starts. DFT relaxed 3 of the proposed structures.", "known_errors": ["Against 9 binding energies of H, O and small molecules on Ru, Rh and Ir, derived from measurements, the mean absolute error was 0.33 eV (29% of the mean size) in rev-vdW-DF2, 0.49 (43%) in r²SCAN+rVV10, 0.33 (29%) in optB88-vdW and 0.29 (25%) in RPBE. In rev-vdW-DF2, all of them were too strong. RPBE's error is mostly that of NH₃ and two alkanes, which it binds too weakly or not at all. In rev-vdW-DF2, 7 differences between them of over 0.2 eV (0.61 on average) were 25% off, and 100% had the right sign. So rev-vdW-DF2 missed our pass mark (0.2 eV and 25%, with differences under 50% off and 85% right in sign). Trends between faces are barely tested. No measured case had a halogen, a precursor or a large ligand, or was on Mo or a compound.", "A random 75 early fragments were searched again, about three times as hard and from another seed. In rev-vdW-DF2 that found a state over 0.1 eV lower (3% of a mean formation energy) in 6 of them, by at most 0.8 eV. The larger ones among them had had about 50 to 65 starts on PET-MAD, where later ones have 112."], "first_starts_that_became_something_else_on_PET-MAD": {"SiHSi* + H*": 11, "Si2* + 2 H*": 10, "SiH* + H* + Si*": 2, "2 SiH*": 1}, "formation_energy_eV": {"reaction": "2 SiH4(g) → SiHSiH* + 3 H2(g)", "rev-vdW-DF2": -3.52, "r²SCAN+rVV10": -3.82, "optB88-vdW": -3.14, "RPBE": -2.82, "range": "1.00 eV, 30% of their mean size (0.68 eV without RPBE)", "signs": "agree"}, "in_rev-vdW-DF2": {"bonded": "Si to 6 Mo (×2); H to 1 Mo", "bonds_to_the_slab_Å": {"Si1–Mo(s)": [2.51, 2.65, 2.67, 2.84, 2.92, 3.02], "H2–Mo(s)": [1.9], "Si3–Mo(s)": [2.57, 2.61, 2.68, 3.02, 3.08, 3.18]}, "own_bonds_Å": {"Si1–H2": 1.71, "Si1–Si3": 2.62, "Si3–H4": 1.51}, "bader_charge_e": -0.8, "bader_charges_e": {"Si1": 0.06, "H2": -0.51, "Si3": 0.29, "H4": -0.63}, "work_function_eV": {"clean": 4.45, "with_it": 4.57}, "d_band_centre_of_the_bonded_atoms_when_clean_eV": -0.2, "largest_move_of_a_slab_atom_Å": 0.18, "wavenumbers_cm-1": "120 187 210 223 269 282 350 439 475 852 1263 2019", "poses_and_their_eV_above_it_on_the_structures_mesh": [["Si to 6 Mo (×2); H to 1 Mo", 0.0], ["Si to 5 Mo; Si to 6 Mo", 0.09], ["Si to 6 Mo; Si to 5 Mo", 0.09]], "structure_Å": "Si1 0.00 0.00 0.74; H2 1.63 0.32 1.16; Si3 -1.84 1.85 0.86; H4 -2.13 2.41 2.24; Mo(s) -0.80 0.17 -1.63; Mo(s) 1.24 -1.70 -1.42; Mo(s) 2.15 0.71 -0.62; Mo(s) 0.16 2.56 -0.66; Mo(s) -2.70 -0.56 0.06; Mo(s) -0.78 -2.45 0.03; Mo(s) -2.80 2.05 -1.52; Mo(s) -1.82 4.44 -0.68; Mo(s) -4.75 1.25 0.04"}, "run_times": ["a search for a fragment's poses with the learned potential PET-MAD (70 atoms): 205 s on 16 vCPUs (Intel Xeon).", "relaxations with a learned potential, and not DFT (70 atoms): 14 s on one shared H100.", "rev-vdW-DF2 relaxation of a slab, 4 runs (66 to 70 atoms): 29 to 93 s each on 16 vCPUs (AMD EPYC).", "rev-vdW-DF2 single point on a slab, with a search for lower electronic states, 4 runs (66 to 70 atoms): 15 to 448 s each on 16 vCPUs (AMD EPYC, Intel Xeon).", "r²SCAN+rVV10 single point on a slab, with a search for lower electronic states, 2 runs (66 to 70 atoms): 109 to 189 s each on 16 vCPUs (AMD EPYC, Intel Xeon).", "optB88-vdW single point on a slab, with a search for lower electronic states, 2 runs (66 to 70 atoms): 31 to 51 s each on 16 vCPUs (AMD EPYC).", "RPBE single point on a slab, with a search for lower electronic states, 2 runs (66 to 70 atoms): 29 to 147 s each on 16 vCPUs (AMD EPYC, Intel Xeon).", "rev-vdW-DF2 force constants of an adsorbate by finite differences in the DFT code (70 atoms): 289 s on 16 vCPUs (AMD EPYC)."]}